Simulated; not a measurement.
{"formula": "In2UMoO8", "space_group": "Cmmm", "property": "relaxed structure and formation energy", "method": {"name": "r²SCAN+U (U = 1 eV on uranium and 2.7 eV on Mo)", "program": "dft", "known_error": "On oxides and halides of Ce and uranium in our tests, it missed measured formation enthalpies by 0.04 eV per atom on average."}, "notes": ["A learned potential took the relaxation's first steps, and DFT finished it. No distortion of lower symmetry was looked for, except any that an order of spins or orbitals brings, so the crystal may be unstable against one.", "The values with spin–orbit coupling rest on a further run, with no atom moved and the spins started along c. All the others leave it out.", "The hull is built from a list of measured and predicted phases of these elements, in the same method. Most of those were relaxed by a learned potential and then loosely by DFT, which in a few left the potential's cell as it was.", "The energies of the metals with a U, and of O₂, F₂ and Cl₂, each have a shift that is fitted to measured formation enthalpies.", "A label such as O1 counts that element's sites, in the structure's order.", "Our list of phases has no other structure of this formula, so none was compared.", "Uranium has no stable isotope, so this crystal is radioactive.", "Its gap is called direct or indirect in the zone of the magnetic cell, which is twice as large as the crystal's primitive cell and folds its bands.", "The formation energy isn't corrected for spin–orbit coupling.", "The gap in r²SCAN+U may be too narrow, but a U on Mo or W can also open a gap in a crystal that is really a metal.", "r²SCAN+U can choose the wrong magnetic order, or give one to a crystal that really has none."], "caution": "Some of these results are doubtful; see the notes after them.", "values": {"formation_energy_eV_per_atom": -2.357, "energy_above_hull_meV_per_atom": 57, "band_gap_eV": 0.63, "gap_is_direct": false, "least_direct_gap_eV": 0.67, "density_g_per_cm3": 7.34, "volume_Å3_per_atom": 13.04, "magnetic_order": "antiferromagnetic", "kind_of_order_is_decided_in_this_method": true, "net_moment_μB_per_formula_unit": 0.0, "band_gap_with_spin_orbit_eV": 0.52, "dimensions_of_bonding": 3, "is_polar": false, "nearest_neighbours_Å": {"Mo–O": 1.97, "U–O": 2.06, "In–O": 2.13}, "neighbours": {"In": "6 O (2 at 2.13, 2 at 2.17 and 2 at 2.19 Å) [InO₆ octahedron, angles 77 to 99°]", "U": "6 O (2 at 2.06 and 4 at 2.11 Å) [UO₆ octahedron, angles 77 to 103°]", "Mo": "6 O (2 at 1.97 and 4 at 2.10 Å) [MoO₆ octahedron, angles 77 to 103°]", "O1": "1 U at 2.06 Å and 2 In at 2.17 Å", "O2": "1 Mo at 1.97 Å and 2 In at 2.13 Å", "O3": "1 Mo at 2.10 Å, 1 U at 2.11 Å and 1 In at 2.19 Å"}, "shortest_distances_of_other_pairs_Å": {"In–In": 3.16, "U–Mo": 3.28, "In–Mo": 3.75, "In–U": 3.81}, "lowest_mixture_of_other_formulas": [{"formula": "UMoO5", "space_group": "Pcca", "share_of_atoms": 0.583, "formation_energy_eV_per_atom": -2.754, "structure_is_from": "the Materials Project"}, {"formula": "In2O3", "space_group": "Ia-3", "share_of_atoms": 0.417, "formation_energy_eV_per_atom": -1.94, "structure_is_from": "the Materials Project"}], "energy_above_that_mixture_meV_per_atom": 57}, "structure": {"cell": {"a": 6.807, "b": 7.002, "c": 6.566}, "sites": [["In", "4k", 0, 0, 0.2594], ["U", "2b", 0.5, 0, 0], ["Mo", "2c", 0.5, 0, 0.5], ["O", "4g", 0.198, 0, 0], ["O", "4h", 0.2103, 0, 0.5], ["O", "8n", 0, 0.3127, 0.251]], "relaxed_in": "r²SCAN+U (U = 1 eV on uranium and 2.7 eV on Mo)", "before_relaxation": {"source": "a calculated one from the Alexandria database", "space_group": "Cmmm", "cell": {"a": 6.899, "b": 7.115, "c": 6.624}, "sites": [["In", "4k", 0, 0, 0.2582], ["U", "2b", 0.5, 0, 0], ["Mo", "2c", 0.5, 0, 0.5], ["O", "4g", 0.1994, 0, 0], ["O", "4h", 0.2088, 0, 0.5], ["O", "8n", 0, 0.314, 0.2486]]}}, "notes_on_the_results": {"notes": ["Through its 6 O, In shares edges with 2 In, and corners with 4 U and 4 Mo. Through its 6 O, U shares edges with 2 Mo, and corners with 8 In. Through its 6 O, Mo shares edges with 2 U, and corners with 8 In.", "The formation energy is relative to tetragonal In, uranium's fitted energy, Mo's fitted energy and O₂'s fitted energy.", "Occupations of the f and d shells' natural orbitals, out of 1 for each spin, with U = 2.7 eV on Mo and 1 eV on uranium: U, majority 0.32, 0.30, 0.28, 0.14, 0.12, 0.11, 0.01 and minority 0.30, 0.28, 0.23, 0.14, 0.12, 0.11, 0.01; Mo, majority 0.97, 0.95, 0.36, 0.34, 0.30 and minority 0.33, 0.31, 0.21, 0.17, 0.12.", "The electrons with a U may settle in several states, and this is the lowest that a search found in this cell.", "Spin–orbit coupling changes the gap by at most a third, and on average narrows the direct gaps by under a third of the least one, so the bands are taken not to be inverted by it."]}, "run_times": {"relaxation_and_ground_state": ["The learned potential PET-OMat, first guess at the structure, which DFT may not use (12 atoms): 11 s on 4 vCPUs (AMD EPYC).", "r²SCAN+U single point, 11 runs: from 9 s (12 atoms, 108 k-points, light settings) to 58 s (12 atoms, 256 k-points, spin-polarised) on 4 vCPUs, summing to 4.8 min.", "r²SCAN+U single point, 5 runs (24 atoms, spin-polarised): from 12 s (54 k-points, light settings) to 43 s (128 k-points) on 16 vCPUs, summing to 2.0 min.", "r²SCAN+U search for the lowest filling of the orbitals, 2 runs (spin-polarised, light settings): 14 s (24 atoms, 12 k-points) and 74 s (12 atoms, 3×3×3 k-mesh) on 4 vCPUs (Intel Xeon).", "r²SCAN+U relaxation (12 atoms, 108 k-points, spin-polarised, 7 steps): 41 s on 16 vCPUs (Intel Xeon).", "r²SCAN+U relaxation (12 atoms, 108 k-points, 8 steps): 51 s on 4 vCPUs (AMD EPYC).", "r²SCAN+U single point with band energies, 3 runs (24 atoms, spin-polarised): from 24 s (128 k-points, bands at 31 k-points) to 92 s (128 k-points, bands at 148 k-points) on 16 vCPUs, summing to 2.5 min.", "r²SCAN+U+SOC single point with band energies, 2 runs (24 atoms, 36 k-points): 3.0 min (bands at 13 k-points) and 28 min (with a search for the band edges over many further k-points) on 16 vCPUs (Intel Xeon).", "Together these used 10 vCPU-hours."]}}